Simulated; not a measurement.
{"step": "COH* → OH* + C*", "face": "CoSi(100)", "about": "Part of a network of reactions for the thermal atomic layer deposition of CoSi on itself. The slab was cut from the crystal at rev-vdW-DF2's lattice (a = 4.419 Å), and is 7.5 Å thick, with its lowest 50% of atoms held and Co and Si outermost. In rev-vdW-DF2 it had the lowest surface energy, by only 1 to 3%, of 29 endings of 6 low-index faces that aren't polar, each in its smallest cell, at chemical potentials midway between those of the film's equilibria with its two neighbouring solids. In rev-vdW-DF2's tests of this slab with Cl, CO and an adatom, a finer k-mesh than the energies' moved an energy of adsorption by up to 0.008 eV (0.5%), a wider cell (where the site was the same) by 0.005 eV (0.3%), and more held layers by 0.01 eV (0.7%), where the percentages are of those energies' mean size. The clean slab has no moment in rev-vdW-DF2, but r²SCAN+rVV10 has a magnetic state that is 20 meV an atom lower, which isn't used.", "method": "Plane-wave PAW DFT in our DFT code. rev-vdW-DF2 made the structures and vibrations, from starts that learned potentials proposed, and r²SCAN+rVV10, optB88-vdW and RPBE are single points on those structures. optB88-vdW is close kin to rev-vdW-DF2, so their agreement shows little, and RPBE has no dispersion, so it binds large fragments too weakly. A star marks what is adsorbed. Each fragment is alone in its cell on a clean face, where a film that grows is crowded and rough. Energies are electronic, with no zero-point energy unless they say so. The slab is Co48Si48, with its lowest 48 atoms held, in a cell of 1.17 nm² by 22.5 Å, with a dipole correction. Its k-mesh is 2×2 shifted for structures and 3×3 for energies, which are extrapolated from a Gaussian smearing of 0.2 eV. Each energy had a search for lower electronic states. rev-vdW-DF2's also tested for a magnet, and the other methods have spin only where it found one. Wavenumbers are with the slab held still, so by the reduced mass the stretch of a bond to one of its atoms is too low, by up to about half where that atom is much the lighter. Reactants and products are each at their lowest found, and apart, from runs that aren't among those timed here. Atoms count as bonded within 1.22 times the sum of their covalent radii plus 0.1 Å, and hollows of different stacking aren't told apart.", "search": "The learned potential PET-MAD began 18 scans and 40 guesses with the bonds half made, and refined the lowest, which it also tried at 24 other places. Another learned potential climbed from 32 copies of the lowest tops. DFT tried 2 of the lowest paths, and a lower one may exist. Moves between sites and conformers are taken to be faster than the step. One calculator jumped between all these structures, which is the likely cause of any warning on its trajectory's energy.", "known_errors": ["Against 15 barriers of small molecules on Ru, Rh, Ir and NiAl, derived from measurements (three are those of functionals that match molecular beams, one of them RPBE), the mean absolute error was 0.41 eV (46% of the mean size) in rev-vdW-DF2, 0.50 (55%) in r²SCAN+rVV10, 0.35 (39%) in optB88-vdW and 0.16 (18%) in RPBE. On average rev-vdW-DF2 put the 7 from the gas 0.56 eV (77%) too low, the 5 splittings on the surface 0.29 eV (31%) too low and the 3 recombinations 0.28 eV (22%) too high. In rev-vdW-DF2, 29 differences between them of over 0.2 eV (0.87 on average) were 58% off, and 86% had the right sign. So rev-vdW-DF2 missed our pass mark (0.2 eV and 25%, with differences under 50% off and 85% right in sign). RPBE met it. Trends between faces are barely tested. No measured case had a halogen, a precursor or a large ligand, or was on Mo or a silicide.", "A random 162 steps were searched again on PET-MAD alone, about three times as hard and from another seed. In rev-vdW-DF2 its top was over 0.1 eV lower (about 14% of a typical barrier) in 24, and that much higher in 11. Only 10 of the lower ones were converged saddles that lead to the products, and those were at most 0.5 eV lower.", "As a test of the program alone, VASP made r²SCAN+rVV10 single points on the same structures for 1099 steps of smaller fragments without spin. Its barriers differed from our DFT code's by a mean 0.004 eV (0.6% of their mean size), and by at most 0.03."], "outcome": "The top is a saddle that was converged on DFT's forces, with a negative curvature along its mode. DFT relaxations from its two sides gave the structures before and after it. Those could stop at 0.05 eV/Å, so either may be a shelf and no true minimum.", "top_above_the_reactants_eV": {"rev-vdW-DF2": 0.99, "r²SCAN+rVV10": 1.01, "optB88-vdW": 0.94, "RPBE": 1.23, "range": "0.29 eV, 28% of their mean size (0.07 eV without RPBE)"}, "reaction_energy_eV": {"rev-vdW-DF2": -0.45, "r²SCAN+rVV10": -0.53, "optB88-vdW": -0.51, "RPBE": -0.13, "range": "0.40 eV, 99% of their mean size (0.08 eV without RPBE)", "signs": "agree"}, "rates": {"about": "By transition-state theory, at kT/h over the highest in free energy of the top and the two sides, with no tunnelling, diffusion or count of equivalent paths. Where two fragments meet, a constant is per site, and is to be multiplied by both coverages. The adsorbate's atoms vibrate harmonically on a rigid slab, with imaginary modes and those under 50 cm⁻¹ raised to that, which understates the entropy of what is loosely bound.", "°C": [200, 300, 400], "forward": {"rev-vdW-DF2_zero_point_change_to_the_top_eV": -0.07, "rev-vdW-DF2_prefactor_over_the_top_at_300_°C_per_s": "2.7e+12", "log10_rate_constant_per_s": {"rev-vdW-DF2": [2.7, 4.4, 5.6], "r²SCAN+rVV10": [2.4, 4.2, 5.5], "optB88-vdW": [3.2, 4.8, 6.0], "RPBE": [0.0, 2.2, 3.8], "range": [3.2, 2.6, 2.2], "range_without_RPBE": [0.8, 0.6, 0.5]}}, "backward": {"rev-vdW-DF2_zero_point_change_to_the_top_eV": -0.04, "rev-vdW-DF2_prefactor_over_the_top_at_300_°C_per_s": "6.5e+12", "log10_rate_constant_per_s": {"rev-vdW-DF2": [-2.1, 0.5, 2.4], "r²SCAN+rVV10": [-3.2, -0.4, 1.6], "optB88-vdW": [-2.3, 0.4, 2.3], "RPBE": [-1.3, 1.2, 3.0], "range": [1.9, 1.6, 1.4], "range_without_RPBE": [1.1, 0.9, 0.8]}}}, "in_rev-vdW-DF2": {"apart": {"COH*": "C to 1 Co and 1 Si", "C*": "C to 3 Co and 2 Si", "OH*": "O to 1 Co and 1 Si"}, "along_the_path": {"before": {"eV_against_the_top_on_the_structures_mesh": -0.98, "parting_C1–O2_Å": 1.38, "bonded": "C to 2 Co and 2 Si"}, "top": {"eV_against_the_top_on_the_structures_mesh": 0.0, "parting_C1–O2_Å": 2.11, "bonded": "C to 2 Co and 2 Si; O to 1 Co"}, "after": {"eV_against_the_top_on_the_structures_mesh": -1.18, "parting_C1–O2_Å": 3.56, "bonded": "C to 2 Co and 2 Si; O to 1 Co and 1 Si"}}, "at_the_top": {"bonds_to_the_slab_Å": {"C1–Si(s)": [1.82, 1.84], "C1–Co(s)": [1.99, 2.05], "O2–Co(s)": [1.96]}, "own_bonds_Å": {"O2–H3": 0.98}, "bader_charge_e": -2.01, "bader_charges_e": {"C1": -1.59, "O2": -0.94, "H3": 0.53}, "work_function_eV": {"clean": 4.79, "with_it": 4.87}, "d_band_centre_of_the_bonded_atoms_when_clean_eV": -1.15, "largest_move_of_a_slab_atom_Å": 0.43, "wavenumbers_cm-1": "237i 160 333 367 433 564 751 776 3600", "structure_Å": "C1 0.00 0.00 0.39; O2 -0.64 -1.58 1.63; H3 0.18 -1.90 2.04; Co(s) -1.64 -0.16 -0.82; Si(s) 0.45 -1.25 -0.89; Si(s) -0.16 1.81 0.24; Co(s) 1.91 0.38 0.00; Co(s) -1.10 -2.66 0.06"}}, "notes_on_the_results": {"doubts": ["C* moves an atom of the slab by 0.83 Å, so it doesn't simply lie on the face as that was cut.", "OH* has a moment, but r²SCAN+rVV10 would make the whole slab a magnet. So that method ran without spin, and its energy includes rev-vdW-DF2's change with spin, of -0.00 eV."]}, "run_times": ["a search for a fragment's poses with the learned potential PET-MAD (99 atoms): 514 s on 16 vCPUs (AMD EPYC).", "a search for a step's saddles with the learned potential PET-MAD (99 atoms): 975 s on 16 vCPUs (AMD EPYC).", "rev-vdW-DF2 search for a saddle and its ends in our DFT code, with the learned potential PET-MAD choosing the steps (99 atoms): 1,105 s on 16 vCPUs (AMD EPYC).", "rev-vdW-DF2 relaxation of a slab in our DFT code (96 atoms): 26 s on 16 vCPUs (AMD EPYC).", "rev-vdW-DF2 single point on a slab in our DFT code, with a search for lower electronic states, 3 runs (96 to 99 atoms): 20 to 488 s each on 16 vCPUs (AMD EPYC).", "r²SCAN+rVV10 single point on a slab in our DFT code, with a search for lower electronic states, 2 runs (96 to 99 atoms): 140 to 224 s each on 16 vCPUs (AMD EPYC).", "optB88-vdW single point on a slab in our DFT code, with a search for lower electronic states, 2 runs (96 to 99 atoms): 38 to 77 s each on 16 vCPUs (AMD EPYC).", "RPBE single point on a slab in our DFT code, with a search for lower electronic states, 2 runs (96 to 99 atoms): 33 to 51 s each on 16 vCPUs (AMD EPYC).", "searches for saddles and their ends with a learned potential, and not DFT (99 atoms): 16 s on one shared H100.", "rev-vdW-DF2 force constants of an adsorbate by finite differences in our DFT code (99 atoms): 361 s on 16 vCPUs (AMD EPYC)."]}